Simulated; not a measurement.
{"formula": "Ba2SrAl2Si2", "space_group": "Immm", "property": "orbital make-up of the electronic states", "method": {"name": "r²SCAN, with Löwdin's projections of the states", "program": "our DFT code", "known_error": "In our tests on 61 crystals, our DFT code and VASP agreed within 0.05 eV on a centre and 1 point on a share nine times in ten, but another choice of orbitals often changes a share by 10 to 60% of itself, and typically moves a centre by 0.1 eV, or by 0.3 for an early metal's d and 0.7 for a metal's p."}, "notes": ["Our DFT code projects the states on free atoms' orbitals, made orthogonal by Löwdin's method, and our own script averages over energy, so counts and shares are approximate.", "A shell's centre is the mean energy of the middle 80% of its filled states, over all its element's atoms, and its marks are the means around their 10% and 90% points. Its count includes its share of the bonds, so a formally empty shell has one too.", "Energies are from the Fermi level, and states are counted down to −17 eV. A shell may have gaps between its marks, so its centre is a mean and needn't be a level. Weight in a distant band can pull a mark far out, and the centre too.", "Densities of states are of both spins, and are converged to about 5%, except beside narrow peaks and in dips. Those at the Fermi level are averaged over about 0.1 eV, so beside a steep edge they take in its tail.", "The rest of the states lies in shells that aren't named, such as most elements' outer s, or in no orbital, as between the atoms. Most metals' empty p shells aren't projected on, so their neighbours' counts and shares take in part of that weight.", "The empty d shells of Ba and Sr are projected on for the shares, and not for the counts.", "The d shells of Ba and Sr are wide enough to take in part of the neighbours' states, so their weight at the Fermi level can be too high.", "These states are calculated without spin–orbit coupling, which would split Ba 5p."], "structure": {"cell": {"a": 4.265, "b": 4.972, "c": 19.987}, "sites": [["Ba", "4i", 0, 0, 0.184], ["Sr", "2b", 0, 0.5, 0.5], ["Al", "4j", 0.5, 0, 0.4363], ["Si", "4i", 0, 0, 0.3689]], "relaxed_in": "r²SCAN", "starting_structure": "a calculated one from the Open Quantum Materials Database"}, "values": {"filled_shells": {"Ba 5p": {"electrons_per_atom": 6.0, "centre_eV": -14.16, "lower_mark_eV": -14.4, "upper_mark_eV": -13.9}, "Al 3p": {"electrons_per_atom": 2.6, "centre_eV": -2.66, "lower_mark_eV": -7.4, "upper_mark_eV": -0.6}, "Si 3p": {"electrons_per_atom": 3.8, "centre_eV": -1.98, "lower_mark_eV": -4.5, "upper_mark_eV": -0.9}}, "states_at_the_fermi_level_per_eV_per_atom": 0.31, "mean_states_per_eV_per_atom_in_ranges_from_the_fermi_level": {"−1.5 to 0 eV": 0.5, "−0.3 to 0 eV": 0.31, "0 to 0.3 eV": 0.33, "0 to 1.5 eV": 0.57}, "shares_at_the_fermi_level_percent": {"Ba 5d": 41, "Sr 4d": 20, "Al 3p": 20, "Si 3p": 10, "the rest": 9}, "states_at_the_fermi_level_per_eV_per_atom_of_its_element": {"Ba 5d": 0.44, "Sr 4d": 0.45, "Al 3p": 0.21, "Si 3p": 0.11}}, "ground_state": {"method": "r²SCAN", "program": "our DFT code", "energy_above_hull_meV_per_atom": 1, "magnetic_order": "none"}, "notes_on_the_results": {"notes": ["Within 1.5 eV of the Fermi level the density of states, per eV and atom and averaged over about 0.1 eV, is highest (1.05) at the lower end of that range. Within 1.5 eV of the Fermi level it is lowest (0.24) at −0.35 eV."]}, "run_times": {"this_property": ["Our DFT code, r²SCAN single point with density of states, 2 runs (7 atoms, 9×9×9 k-mesh, 16×16×16 k-mesh for the density of states): 39 to 49 s each on 16 vCPUs (AMD EPYC).", "Of these, the runs added for the analysis of the shells (methods run: r²SCAN) used 13 vCPU-minutes.", "Of these, the runs added for the analysis of the Fermi level (methods run: r²SCAN) used 10 vCPU-minutes.", "A calculation may also rest on runs that weren't added for it."]}}